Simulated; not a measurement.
{"formula": "CuSbAs2", "space_group": "I-42d", "property": "lattice thermal conductivity", "of": {"temperature_K": 600}, "method": {"name": "the phonons' Boltzmann equation with three-phonon, four-phonon and isotope scattering but none by electrons, and wave-like tunnelling between branches, on forces from r²SCAN+rVV10", "program": "The DFT code, phono3py 4.13 and FourPhonon 1.3, with our own scripts for the force constants", "known_error": "In our test of r²SCAN near 300 K on 44 crystals that are bonded in three dimensions, it lay typically 13% above single crystals' measured values and 50% above polycrystals', and one in ten was off by a factor of 2. None of those was a metal or a magnet, or held hydrogen."}, "notes": ["The crystal is taken as perfectly ordered, and any mixing of its elements on one kind of site, as in a solid solution, would usually lower the conductivity, and greatly if their masses differ widely.", "The conductivity is a mean over directions, for the perfect lattice as it is at 0 K, whether or not that survives to this temperature.", "The force constants were fitted to the forces in 140 randomly displaced supercells, without the long-range forces of Born charges, which need a gap.", "The strongest bonds set the cubic forces' share, which says little of a loosely held atom.", "The carriers' medians are weighted by the heat that each mode carries, and that of the free path needn't be the product of the other two. These medians follow whichever modes still carry the heat, so more scattering can raise them.", "Branches are counted from the lowest at each wavevector.", "The phonons' mesh has 1,210 wavevectors, and a listed mode's share of the heat is that of all its equivalent wavevectors together. The modes nearest Γ also stand for the longer waves that the mesh misses, so their shares, and those of the lowest frequencies, depend on the mesh. The four-phonon rates are sampled at random, so the lifetime and share of a mode that is scattered mostly that way can be far off.", "Tunnelling between branches is in the conductivity, and is left out of the shares of the heat and of the medians.", "The grains' walls are taken to scatter every phonon. The values by axis within one grain have the bulk crystal's tunnelling.", "The heat capacity and the diffusivity too are the vibrations' alone.", "The supercells' electrons are smeared by 0.2 eV, which weakens any anomaly that comes from the Fermi surface.", "Wavevectors q are in the reciprocal axes of the conventional cell.", "The values leave out spin–orbit coupling."], "structure": {"cell": {"a": 5.745, "c": 11.568}, "sites": [["Cu", "4a", 0, 0, 0], ["Sb", "4b", 0, 0, 0.5], ["As", "8d", 0.2059, 0.25, 0.125]], "relaxed_in": "r²SCAN+rVV10", "starting_structure": "a calculated one from the Alexandria database"}, "values": {"conductivity_W_per_m_K": 4.6, "conductivity_by_axis_W_per_m_K": {"a": 4.7, "b": 4.7, "c": 4.4}, "isotopically_pure_conductivity_W_per_m_K": 4.6, "conductivity_in_100_nm_grains_W_per_m_K": 3.0, "conductivity_by_axis_within_one_100_nm_grain_W_per_m_K": {"a": 3.0, "b": 3.0, "c": 2.8}, "frequency_below_which_heat_is_carried_in_100_nm_grains_cm-1": {"50%": 51, "90%": 101}, "percent_of_heat_by_the_lowest_three_branches_in_100_nm_grains": 62, "lattice_thermal_diffusivity_mm2_per_s": 2.7, "isochoric_heat_capacity_MJ_per_m3_K": 1.71, "heat_carriers": {"median_free_path_nm": 44, "median_speed_km_per_s": 2.1, "median_lifetime_ps": 20, "percent_of_heat_capacity_that_carries_half_the_heat": 1.4}, "frequency_below_which_heat_is_carried_cm-1": {"50%": 42, "90%": 88}, "percent_of_heat_by_frequency_cm-1": {"0 to 20": 12, "20 to 40": 35, "40 to 60": 27, "60 to 80": 12, "80 to 100": 7, "100 to 120": 4, "over 120": 3}, "percent_of_heat_by_branch": {"1": 25, "2": 24, "3": 24, "4": 3, "5": 3, "6": 4, "7 to 24": 16}, "modes_that_carry_the_most_heat": [{"branch": 3, "at": "q = (1/11, 0, 0)", "equivalent_wavevectors": 4, "frequency_cm-1": 21, "speed_km_per_s": 4.0, "lifetime_ps": 120, "percent_of_heat": 5.4}, {"branch": 3, "at": "q = (1/11, 0, 1/5)", "equivalent_wavevectors": 8, "frequency_cm-1": 34, "speed_km_per_s": 4.1, "lifetime_ps": 39, "percent_of_heat": 3.5}, {"branch": 1, "at": "q = (1/11, 0, 1/5)", "equivalent_wavevectors": 8, "frequency_cm-1": 14, "speed_km_per_s": 1.8, "lifetime_ps": 170, "percent_of_heat": 3.0}, {"branch": 3, "at": "q = (0, 0, 1/5)", "equivalent_wavevectors": 2, "frequency_cm-1": 23, "speed_km_per_s": 4.0, "lifetime_ps": 89, "percent_of_heat": 2.4}, {"branch": 3, "at": "q = (1/11, 1/11, 1/5)", "equivalent_wavevectors": 8, "frequency_cm-1": 42, "speed_km_per_s": 4.4, "lifetime_ps": 26, "percent_of_heat": 2.3}, {"branch": 3, "at": "q = (1/11, 1/11, 0)", "equivalent_wavevectors": 4, "frequency_cm-1": 33, "speed_km_per_s": 4.3, "lifetime_ps": 42, "percent_of_heat": 1.9}, {"branch": 2, "at": "q = (1/11, 0, 1/5)", "equivalent_wavevectors": 8, "frequency_cm-1": 20, "speed_km_per_s": 2.5, "lifetime_ps": 50, "percent_of_heat": 1.6}, {"branch": 1, "at": "q = (2/11, 1/11, 1/5)", "equivalent_wavevectors": 16, "frequency_cm-1": 26, "speed_km_per_s": 2.0, "lifetime_ps": 45, "percent_of_heat": 1.4}], "heat_capacity_weighted_anharmonic_linewidth_percent_of_frequency": 3.0, "that_linewidth_without_four_phonon_scattering_percent": 1.9, "cubic_forces_at_classical_thermal_displacements_percent_of_harmonic": 29, "four_phonon_percent_of_heat_carrying_phonons_scattering": 19, "tunnelling_percent_of_conductivity": 5}, "ground_state": {"method": "r²SCAN+rVV10", "program": "dft", "energy_above_hull_meV_per_atom": 67, "magnetic_order": "none"}, "notes_on_the_results": {"notes": ["In r²SCAN+rVV10 the crystal has no gap, or one of under 0.1 eV. Heat that electrons carry, which is most of a good metal's, is left out, and so is their scattering of phonons. In our test, InAs, InSb and black phosphorus, whose calculated gaps are under 0.1 eV, came within 13% of their measured conductivities. Cu, TiC and θ-TaN came within 15% of the lattice's part in published calculations that have that scattering, but W was 4 times as high. Al was about 2 to 3.5 times as high as published even without it. TiN, HfN, TaC and NbC, which were checked for their high values, were 4 to 9 times as high as published lattice parts.", "The conductivity would be 25% higher without four-phonon scattering, and 1% lower in the relaxation-time approximation.", "Our own correction for the longest sound waves, which phono3py's mesh samples poorly, gives 10% of the conductivity.", "Tunnelling isn't calculated again for the mean values without four-phonon scattering, with one isotope of each element and in grains, but is held at 0.21 W/(m K).", "By the fitted force constants, the lowest optical mode at Γ is 62 cm⁻¹, moving the atoms mostly perpendicular to c, with 43% of its kinetic energy on As, 32% on Sb and 25% on Cu; and the lowest mode of the waves that double the cell, at q = (1/2, 1/2, 0), is 45 cm⁻¹, with 44% of its kinetic energy on As, 33% on Sb and 22% on Cu.", "A separate calculation of its harmonic spectrum, by frozen waves, found no imaginary mode at its own wavevectors."]}, "run_times": {"this_property": ["Drawing of randomly displaced supercells: 1 s on 4 vCPUs (AMD EPYC).", "r²SCAN+rVV10 single point, 144 runs: from 17 s (24 atoms, 32 k-points) to 81 s (40 atoms, 24 k-points) on 16 vCPUs, summing to 76 min.", "phono3py and FourPhonon, phonon Boltzmann transport with three-phonon scattering and randomly sampled four-phonon processes, after a fit of force constants to given forces (8 atoms, 1,210 three-phonon q-points): 3.2 min on 16 vCPUs (AMD EPYC).", "Together these used 21 vCPU-hours."]}}